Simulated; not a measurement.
{"formula": "ScPt", "space_group": "Pm-3m", "property": "relaxed structure and ground state", "method": {"name": "AM05", "program": "VASP 6.6.1", "in_general": "The crystal is relaxed with density functional theory in VASP, a plane-wave PAW code, using AM05, a GGA functional, with spin. DFT starts from a learned potential's guess (PET-MAD or PET-OMat) where that lies near the starting structure, and from the starting structure too where the guess goes far. A few collinear magnetic orders are tried wherever a moment survives, and the relaxation keeps the starting symmetry unless such an order lowers it. All this is at 0 K, for perfectly ordered crystals, without zero-point energy, spin–orbit coupling, a Hubbard U or long-range dispersion forces. VASP gives the energies, forces and stresses, and our own optimiser moves the atoms and the cell, with the stress corrected for the finite cutoff."}, "values": {"volume_Å3_per_atom": 17.28, "density_g_per_cm3": 11.53, "formation_energy_eV_per_atom": -1.174, "band_gap_eV": 0.0, "magnetic_order": "none"}, "structure": {"cell": {"a": 3.257}, "sites": [["Sc", "1a", 0, 0, 0], ["Pt", "1b", 0.5, 0.5, 0.5]], "relaxed_in": "AM05", "starting_structure": "a measured one from the Crystallography Open Database", "before_relaxation": {"space_group": "Pm-3m", "cell": {"a": 3.268}, "sites": [["Sc", "1a", 0, 0, 0], ["Pt", "1b", 0.5, 0.5, 0.5]]}}, "measured": ["Measured at an unlisted temperature: a = 3.268 Å (Physical Review, Section A 137, 119, 1965; COD 1523662). The relaxed volume is 1.0% smaller."], "notes_on_the_results": {"notes": ["Relaxed ScPt: space group Pm-3m, 2 atoms in the primitive cell, 17.28 Å³ per atom, 11.53 g/cm³", "Neighbours: Sc has 8 Pt at 2.82 Å and 6 Sc at 3.26 Å. Pt has 8 Sc at 2.82 Å and 6 Pt at 3.26 Å.", "Formation energy: −1.174 eV per atom, from hcp Sc (space group P6_3/mmc) and fcc Pt (space group Fm-3m).", "Magnetism: no moments. No lower state came from starting with parallel spins.", "Band gap (AM05): none, so it is a metal. The density of states at the Fermi level, averaged over about 0.1 eV, is 0.64 per eV per atom."]}, "run_times": {"this_calculation": ["VASP, AM05 single point, 3 runs (2 atoms, light settings): from 10 s (1,024 k-points) to 18 s (128 k-points, spin-polarised) on 16 vCPUs, summing to 41 s.", "The learned potential PET-OMat, finite-difference Hessian to precondition DFT's relaxation, 2 runs (2 atoms): 8 to 15 s each on 4 vCPUs.", "VASP, AM05 relaxation, 2 runs (2 atoms): 19 s (1,372 k-points, 2 steps) and 37 s (3,456 k-points, 3 steps) on 16 vCPUs (AMD EPYC).", "VASP, AM05 single point with band energies (2 atoms, 1,372 k-points, bands at 140 k-points): 13 s on 16 vCPUs (Intel Xeon).", "Together these used 31 vCPU-minutes."]}}